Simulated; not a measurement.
{"reaction": "BMe2(CF3) → BMe2 + CF3", "what": "Loss of CF3 from dimethyl(trifluoromethyl)borane as a radical, in the gas", "ligands": {"Me": "methyl", "CF3": "trifluoromethyl"}, "about": "Each species is calculated as one uncharged molecule in vacuum, in its lowest form found, whatever its form in a real solid, liquid or vapour. Molecules are chosen to fill series, and some have never been made.", "series": ["Loss of CF3 from MMe2(CF3) as a radical, in the gas", "Loss of X from BMe2X as a radical, in the gas", "Loss of CF3 from B(CF3)Z2 as a radical, in the gas"], "method": {"program": "The DFT code, in Gaussian basis sets, with all electrons and scalar relativity (X2C).", "structures": "Shapes, conformers and spins were searched with the learned potential OrbMol-v2. The lowest few of each spin were then relaxed in PBE0-D3(BJ), which also gave the harmonic vibrations. That used x2c-TZVPPall on C and H, and the energies' basis on other atoms.", "energies": "Single points on those structures, each with a search for lower electronic states, in x2c-TZVPPall (quadruple zeta from K on) with added diffuse functions, and with no counterpoise correction. Open shells are unrestricted, and so is a singlet where that lowers it. Each species has the spin that is lowest in ωB97M-V, which is the main method. ωB97M(2) is a double hybrid.", "CCSD(T)": "On restricted Hartree–Fock orbitals, in x2c-TZVPPall, plus MP2's change on going to x2c-QZVPPall with added diffuse functions. Hf to Hg instead have cc-pwCVTZ-PP and cc-pwCVQZ-PP, with core potentials. The valence is correlated, with any shells just under it, and the rest is frozen. It isn't extrapolated to a complete basis.", "thermal_terms": "An ideal gas at 1 bar, of rigid rotors with PBE0-D3(BJ)'s unscaled harmonic vibrations. The entropy of modes under about 100 cm⁻¹ is damped by Grimme's formula. Only one conformer counts, so entropies and free energies of floppy molecules are rough. All the methods share these terms, and the spin–orbit shift.", "charges_and_bond_orders": "Intrinsic charges and spin populations come from the DFT code's own form of intrinsic atomic orbitals, and bond orders are Wiberg–Mayer indices in similar orbitals.", "spin_orbit_coupling": "Only degenerate radicals' first-order lowering is counted, from their PBE0 orbitals, or for a free atom from the DFT code's built-in PBE atom."}, "check_against_measurements": "This reaction counts as unchecked, as the check had too few cases like it. On 36 measured main-group bond enthalpies (nearly all to H, halogens or alkyls, and none of them to Ga or In), ωB97M-V is off by a mean of 10 kJ/mol (3.1%), and passes the marks that were set beforehand.", "check_of_the_search": "Of 139 random reactions that were searched again, with 2.5 times the effort and other random starts, 0 of 263 species and 2 of 32 saddles came out over 4 kJ/mol lower. The largest fall in a barrier was 41 kJ/mol (13%). The reaction enthalpies moved by a mean of 0.1 kJ/mol (0.04%). That leaves out 1 whose repeat hadn't ended.", "products_less_reactants": {"enthalpy_at_298_K_kJ_per_mol": {"ωB97M-V": 452.1, "PBE0-D3(BJ)": 419.8, "r²SCAN-D4": 407.5, "ωB97M(2)": 446.8, "CCSD(T)": 442.1}, "agreement": "The 5 values agree on its sign. They span 45 kJ/mol, or 10% of ωB97M-V's.", "its_parts_kJ_per_mol": {"ωB97M-V electronic energy": 463.4, "spin–orbit shift": 0.0, "PBE0-D3(BJ) zero-point energy": -13.3, "heating to 298 K": 2.0}, "PBE0-D3(BJ)_entropy_at_298_K_J_per_mol_K": 182, "ωB97M-V_Gibbs_energy_at_1_bar_kJ_per_mol": {"298 K": 398, "500 K": 359, "700 K": 321}, "D3(BJ)_dispersion's_part_of_PBE0's_value_kJ_per_mol": 6.7}, "the_broken_bond_in_PBE0-D3(BJ)": {"ligand": "CF3", "distances_Å": {"B–C": 1.616}, "bond_order": 0.9, "relaxed_force_constant_N_per_m": 326, "ligand's_intrinsic_charge_e": -0.17, "ligand's_Bader_charge_e": -0.75, "electronic_energy_to_part_the_unrelaxed_fragments_kJ_per_mol": 456, "their_relaxation_afterwards_kJ_per_mol": {"the rest": -2, "the ligand": -23}}, "ceilings_on_the_rate": {"method": "A rough ceiling, as no path was searched: the equilibrium constant, times the rate at which the two products would rejoin if every collision of hard spheres 5 Å across did so, and at most kT/h. A barrier to rejoining, a change of spin or the need to line up makes the real rate lower, perhaps by powers of ten. It's the forward rate alone, in the high-pressure limit, so a small molecule at a reactor's pressure can be far slower, and a surface far faster. The rates aren't checked against measurements, and an error of 10 kJ/mol changes one 8-fold at 300 °C. The methods share their entropies, whose error can be tenfold too, and isn't in the spread.", "200 °C": {"log10_of_the_rate_per_s": {"ωB97M-V": -30.3, "PBE0-D3(BJ)": -26.8, "r²SCAN-D4": -25.4, "ωB97M(2)": -29.8, "CCSD(T)": -29.2}, "spread_across_methods_in_powers_of_ten": 4.9, "in_ωB97M-V": {"set_by": "the products' parting", "ΔH_kJ_per_mol": 451, "log10_of_the_prefactor_of_exp(−ΔH/RT)_per_s": 19.4}}, "300 °C": {"log10_of_the_rate_per_s": {"ωB97M-V": -21.6, "PBE0-D3(BJ)": -18.7, "r²SCAN-D4": -17.6, "ωB97M(2)": -21.1, "CCSD(T)": -20.7}, "spread_across_methods_in_powers_of_ten": 4.1, "in_ωB97M-V": {"set_by": "the products' parting", "ΔH_kJ_per_mol": 450, "log10_of_the_prefactor_of_exp(−ΔH/RT)_per_s": 19.3}}, "400 °C": {"log10_of_the_rate_per_s": {"ωB97M-V": -15.5, "PBE0-D3(BJ)": -13.0, "r²SCAN-D4": -12.1, "ωB97M(2)": -15.1, "CCSD(T)": -14.7}, "spread_across_methods_in_powers_of_ten": 3.5, "in_ωB97M-V": {"set_by": "the products' parting", "ΔH_kJ_per_mol": 448, "log10_of_the_prefactor_of_exp(−ΔH/RT)_per_s": 19.3}}}, "species": [{"species": "BMe2(CF3)", "name": "dimethyl(trifluoromethyl)borane", "formula": "C3H6BF3", "spin": "singlet", "starts_relaxed": {"by the learned potential": 16, "by DFT, until clearly higher": 2}, "in_PBE0-D3(BJ)": {"bonds_to_the_centre": [{"ligand": "Me", "count": 2, "distances_Å": {"B–C": 1.55}, "bond_order": 1.06, "relaxed_force_constant_N_per_m": 392, "ligand's_intrinsic_charge_e": -0.09}, {"ligand": "CF3", "count": 1, "distances_Å": {"B–C": 1.616}, "bond_order": 0.9, "relaxed_force_constant_N_per_m": 326, "ligand's_intrinsic_charge_e": -0.17}], "angles_degrees": {"C–B–C": [117, 126]}, "centre's_charge_e": {"intrinsic": 0.36, "Bader": 2.01}, "dipole_moment_D": 2.65, "highest_filled_level_eV": -9.21, "orbital_gap_eV": 7.8, "zero_point_energy_kJ_per_mol": 238.8, "entropy_at_298_K_J_per_mol_K": 373, "strongest_harmonic_infrared_bands_[cm⁻¹,km/mol]": [[1086, 142], [1096, 223], [1145, 285], [1308, 49], [1334, 135]], "atoms_Å": "B 0.000 0.000 0.000; C -0.210 -1.323 -0.778; H -1.258 -1.588 -0.921; H 0.327 -1.376 -1.727; H 0.230 -2.110 -0.146; C -1.021 0.659 0.962; H -1.322 1.623 0.528; H -0.558 0.922 1.918; H -1.921 0.071 1.137; F 1.300 1.499 -1.369; C 1.404 0.766 -0.233; F 1.754 1.623 0.743; F 2.452 -0.063 -0.401"}}, {"species": "BMe2", "name": "dimethylboron", "formula": "C2H6B", "spin": "doublet", "⟨S²⟩_in_ωB97M-V": 0.751, "starts_relaxed": {"by the learned potential": 16, "by DFT, until clearly higher": 1}, "in_PBE0-D3(BJ)": {"bonds_to_the_centre": [{"ligand": "Me", "count": 2, "distances_Å": {"B–C": 1.544}, "bond_order": 1.09, "relaxed_force_constant_N_per_m": 382, "ligand's_intrinsic_charge_e": -0.12}], "angles_degrees": {"C–B–C": [129]}, "centre's_charge_e": {"intrinsic": 0.25, "Bader": 1.37}, "centre's_intrinsic_spin_population": 0.91, "dipole_moment_D": 1.06, "highest_filled_level_eV": -4.94, "orbital_gap_eV": 4.09, "zero_point_energy_kJ_per_mol": 193.3, "entropy_at_298_K_J_per_mol_K": 291, "strongest_harmonic_infrared_bands_[cm⁻¹,km/mol]": [[1009, 20], [1174, 29], [1328, 125], [1450, 16], [3056, 39]], "atoms_Å": "B 0.000 0.000 0.000; C -0.591 -1.391 -0.316; H -1.678 -1.278 -0.183; H -0.285 -2.186 0.365; H -0.435 -1.714 -1.353; C 0.295 1.178 -0.953; H -0.325 1.179 -1.859; H 1.333 1.023 -1.287; H 0.269 2.165 -0.491"}}, {"species": "CF3", "name": "trifluoromethyl radical", "formula": "CF3", "smiles": "F[C](F)F", "spin": "doublet", "⟨S²⟩_in_ωB97M-V": 0.752}], "run_times": ["search over shapes, conformers and spins, with the learned potential OrbMol-v2, 3 runs (4 to 13 atoms): 13 to 27 s each on 4 vCPUs (AMD EPYC).", "PBE0-D3(BJ) relaxations and vibrations, in the DFT code, 3 runs (4 to 13 atoms): 25 to 113 s each on 4 vCPUs (AMD EPYC).", "single points in four functionals, with PBE0's charges and bond orders, in the DFT code, 3 runs (4 to 13 atoms): 10 to 102 s each on 4 vCPUs (AMD EPYC).", "CCSD(T) in a triple-zeta basis, and MP2 in a quadruple-zeta one, in the DFT code (13 atoms): 86 s on 16 vCPUs (AMD EPYC).", "CCSD(T) in a triple-zeta basis, and MP2 in a quadruple-zeta one, in the DFT code (9 atoms): 32 s on 8 vCPUs (AMD EPYC).", "CCSD(T) in a triple-zeta basis, and MP2 in a quadruple-zeta one, in the DFT code (4 atoms): 17 s on 4 vCPUs (AMD EPYC).", "PBE0-D3(BJ) single points of the two unrelaxed fragments, in the DFT code (9 atoms): 8 s on 4 vCPUs (AMD EPYC)."]}